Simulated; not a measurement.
{"formula": "YNi2B2C", "space_group": "I4/mmm", "property": "sound speeds, the Debye temperature, and rough estimates of the thermal conductivity", "method": {"name": "Christoffel's equation for sound, starting from the crystal as relaxed in LAK", "program": "VASP 6.6.1", "run_in": "LAK", "by_quantity": ["Debye temperature, longitudinal speed of sound, transverse speed of sound: LAK, from the elastic constants"], "in_general": "The elastic constants, from strained cells in the ground state's own method, give the speeds and the Debye temperature. Cahill's model gives the conductivity of a glass, and Slack's formula a rough one for the crystal, with no scattering calculated and the anharmonicity guessed from Poisson's ratio. In our test on 51 measured crystals, with r²SCAN's elastic constants, Slack's was typically off by a factor of 2.6, either way. The ground state's own program gives the stresses. Our own scripts fit the elastic constants to them, and apply the published formulas."}, "structure": {"cell": {"a": 3.547, "c": 10.569}, "sites": [["Y", "2a", 0, 0, 0], ["Ni", "4d", 0, 0.5, 0.25], ["B", "4e", 0, 0, 0.3592], ["C", "2b", 0, 0, 0.5]], "relaxed_in": "LAK", "starting_structure": "a calculated one from the Materials Project"}, "values": {"longitudinal_sound_speed_of_a_polycrystal_in_km/s": 6.96, "shear_sound_speed_of_a_polycrystal_in_km/s": 3.7, "Debye_mean_of_the_sound_speeds_in_km/s": 4.09, "highest_sound_speed_in_any_direction_in_km/s": 7.69, "lowest_sound_speed_in_any_direction_in_km/s": 3.36, "acoustic_impedance_of_a_polycrystal_in_MRayl": 41.7, "Debye_temperature_from_the_elastic_constants_in_K": 547, "least_lattice_thermal_conductivity_at_300_K_by_Cahill's_model_in_W/(m_K)": 1.29, "lattice_thermal_conductivity_at_300_K_by_Slack's_formula_in_W/(m_K)": null}, "notes_on_the_results": {"notes": ["Sound, from the elastic constants by VASP's LAK: in a polycrystal 6.96 km/s lengthwise and 3.70 in shear, from a bulk modulus of 180 GPa, a shear modulus of 82.2 GPa and a density of 5.99 g/cm³. Its acoustic impedance is 41.7 MRayl.", "The three waves' speeds in km/s are 6.84, 4.92 and 3.36 along a; 6.80, 3.36 and 3.36 along c. Over all directions they range from 3.36 to 7.69.", "Debye temperature: 547 K, from a mean speed of 4.09 km/s, which is over the single crystal's directions and weights the slowest waves most.", "Cahill's model gives 1.29 W/(m K) at 300 K for the conductivity that its lattice would have as a glass, which is roughly the least that it could have.", "In LAK it is a metal, whose electrons carry and scatter heat, so Slack's estimate is left out."]}, "run_times": {"this_calculation": ["The learned potential PET-OMat, finite-difference Hessian to precondition DFT's relaxation, 7 runs (6 atoms): 8 to 11 s each on 4 vCPUs, summing to 62 s.", "VASP, LAK relaxation in a fixed cell for the elastic constants, 7 runs (6 atoms, 19×19×19 k-mesh, spin-polarised): from 16 min (2 steps) to 3.9 h (6 steps) on 32 vCPUs, summing to 14 h.", "Together these used 432 vCPU-hours."]}}